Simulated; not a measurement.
{"formula": "Ni2FeGa", "space_group": "Fm-3m", "property": "phonon-limited electrical resistivity", "method": {"name": "An attempt at harmonic phonons and their coupling to each spin's electrons by linear response in PBEsol, without spin–orbit coupling", "program": "dft", "known_error": "It leaves out magnons and disorder of the spins, and in our tests it gave 0.24 to 0.79 times the measured resistivities of seven magnets that are ordered at 300 K, and Fe's current a polarisation of 21%, against 77% measured in a film (arXiv:2412.20531)."}, "notes": ["It's in PBEsol since we don't run r²SCAN's linear response on magnets.", "The remaining notes are on the crystal's structure and ground state.", "r²SCAN puts the magnetic metals Cr, Fe and Co too low in energy beside many of their compounds, so one that has been made can seem unstable, most of all where that element is among its competing phases.", "r²SCAN can give a metal moments that are too large, or that the real one lacks, and can choose the wrong order."], "structure": {"cell": {"a": 5.708}, "sites": [["Ni", "8c", 0.25, 0.25, 0.25], ["Fe", "4a", 0, 0, 0], ["Ga", "4b", 0.5, 0.5, 0.5]], "relaxed_in": "r²SCAN", "starting_structure": "a calculated one from the Open Quantum Materials Database"}, "values": {"resistivity_300K_microohm_cm": null}, "ground_state": {"method": "r²SCAN", "program": "dft", "energy_above_hull_meV_per_atom": 29, "magnetic_order": "ferromagnetic"}, "notes_on_the_results": {"notes": ["No value is given. In PBEsol it has an imaginary harmonic phonon, of 4.6i meV at q = (0.67, 0.67, 0) in the reciprocal axes of the cell that is given. In this magnetic order the crystal may distort, or be held by its atoms' own motion, or the functional may be wrong. A mode this small can also come from too few k-points. In that phonon, Ni has 61% of the atoms' mean square displacement, Ga 23% and Fe 16%. Of the mean square motion between Ni and its nearest neighbours (Ga and Fe), 1% is along the bonds and the rest across them. The run stops at the first phonon past about 2.5i meV, so any that it hadn't reached may be more strongly imaginary. For the linear response, the crystal was first relaxed again in PBEsol, where its volume is 2.0% smaller. The moments within its atoms' spheres are 16% below the ground state's, and its net moment is 3.25 μB per formula unit, against the ground state's 3.75."]}, "run_times": {"this_property": ["PBEsol single point (4 atoms, 6×6×6 k-mesh, spin-polarised): 5 s on 4 vCPUs (AMD EPYC).", "PBEsol relaxation, 2 runs (4 atoms, spin-polarised): 9 s (9×9×9 k-mesh, 6 steps) and 17 s (17×17×17 k-mesh, 5 steps) on 4 vCPUs (AMD EPYC).", "PBEsol DFPT electron–phonon coupling with its ground state and Boltzmann resistivity, stopped early after an imaginary phonon (4 atoms, 9×9×9 k-mesh, 3×3×3 q-mesh, spin-polarised): 3.5 min on 16 vCPUs (AMD EPYC).", "Together these used 58 vCPU-minutes."]}}